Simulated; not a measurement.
{"formula": "FePTe", "space_group": "P2_1/c", "property": "Mössbauer parameters", "of": {"nucleus": "57Fe"}, "method": {"name": "r²SCAN", "program": "dft", "known_error": "In our tests its isomer shifts missed 37 measured ones by 0.07 mm/s on average, and its splittings were typically a quarter off, but far more in FeSi, FeP and FeSe and where d orbitals are nearly degenerate."}, "notes": ["The parameters are for atoms at rest. Velocities are for the γ ray of 14.41 keV. The splitting has the sign of eQVzz, for the excited level's tabulated quadrupole moment Q of +160 mb (Stone, IAEA, INDC(NDS)-0833, 2021).", "The isomer shift is against α-iron, at room temperature, from the density at the nucleus by a straight line that is fitted to the measured shifts of 37 sites.", "Spin–orbit coupling is left out, which can move the gradients at and beside Te. In our tests it moved some heavy elements' by next to nothing, and Bi's in Bi₂Se₃ by over half."], "caution": "The crystal's structure or ground state is in some doubt; see the notes after the results.", "values": {"sites": {"Fe": {"isomer_shift_mm_per_s": 0.2, "quadrupole_splitting_mm_per_s": 0.73, "Vzz_1e21_V_per_m2": 4.02, "asymmetry": 0.74, "Vzz_axis": "at 47° to its shortest bond (to P)"}}}, "structure": {"cell": {"a": 6.048, "b": 5.938, "c": 6.032, "beta": 113.32}, "sites": [["Fe", "4e", 0.2956, 0.0172, 0.2959], ["P", "4e", 0.361, 0.1459, 0.6624], ["Te", "4e", 0.1563, 0.6246, 0.3602]], "relaxed_in": "r²SCAN", "starting_structure": "a guess, made by putting other elements into a known structure and scaling its cell"}, "ground_state": {"method": "r²SCAN", "program": "dft", "energy_above_hull_meV_per_atom": 74, "magnetic_order": "none"}, "notes_on_the_results": {"notes": ["By Löwdin's projections, Fe's d orbitals hold 7.10 electrons, and dxy + dx²−y² − (dxz + dyz)/2 − dz² is +0.11, with z along the axis of Vzz. These counts move charge from anions to cations, so they compare only between sites with like neighbours, and to about 0.03 electron. A positive imbalance makes Vzz more positive, but uneven p orbitals, which aren't counted, often outweigh it.", "The remaining notes are on the crystal's structure and ground state.", "The crystal's relaxation moved far from the starting structure.", "Without spin–orbit coupling, a narrow gap in r²SCAN of a compound of Sb, Te, Hg or Tl can be too wide as well as too narrow."]}, "run_times": {"this_property": ["r²SCAN single point with electric field gradients (12 atoms, 192 k-points): 26 s on 4 vCPUs (AMD EPYC).", "r²SCAN single point (12 atoms, 192 k-points): 35 s on 4 vCPUs (AMD EPYC).", "Together these used 4.1 vCPU-minutes."]}}